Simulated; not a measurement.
{"formula": "Ba2In2O5", "space_group": "Ima2", "property": "shifts of the vibrations at Γ with pressure", "method": {"name": "harmonic modes at Γ, from force constants by perturbation theory in r²SCAN, in cells with 2% less and more volume, with the shape and atoms relaxed", "program": "The DFT code, with our own scripts for the modes and their slopes", "known_error": "In our tests on 14 insulators without moments, half of 62 measured slopes, all under 10 cm⁻¹ per GPa, were met within 0.4, and nine in ten within 1.1."}, "notes": ["A Grüneisen parameter is −d ln ν/d ln V, and a slope is that times the frequency over the bulk modulus, both at zero pressure and 0 K.", "In our tests, two codes' Grüneisen parameters differed by up to 0.15 for lines above 170 cm⁻¹, and mostly by up to 0.4 for those from 90 to 150, and none under 90 was compared. For a line near 90 cm⁻¹ that pressure softens fast, they were −5.9 and −4.4.", "Polar modes are taken at their transverse frequencies.", "The remaining notes are on the crystal's structure and ground state.", "The gap of an oxide of Zn, Cd, In or tetravalent Sn in r²SCAN is often half the real one."], "caution": "The crystal's structure or ground state is in some doubt; see the notes after the results.", "structure": {"cell": {"a": 16.709, "b": 6.135, "c": 5.983}, "sites": [["Ba", "8c", 0.1089, 0.0153, 0], ["In", "4a", 0, 0, 0.4952], ["In", "4b", 0.25, 0.5633, 0.0263], ["O", "4b", 0.25, 0.6332, 0.3687], ["O", "8c", 0.0081, 0.7459, 0.2488], ["O", "8c", 0.1371, 0.0537, 0.4742]], "relaxed_in": "r²SCAN", "starting_structure": "a calculated one from the Materials Project"}, "values": {"highest_mode_slope_cm-1_per_GPa": 10.5, "highest_mode_gruneisen_parameter": 1.68, "least_gruneisen_parameter_of_modes_from_50_cm-1": 0.53, "modes": [{"frequency_cm-1": 80, "symmetry": "A1", "allowed_in": "Raman and infrared", "gruneisen_parameter": 0.7, "slope_cm-1_per_GPa": 0.6, "kinetic_energy_and_motion": "In 50%, Ba 35%, O 16%"}, {"frequency_cm-1": 82, "symmetry": "B1", "allowed_in": "Raman and infrared", "gruneisen_parameter": 2.9, "slope_cm-1_per_GPa": 2.3, "kinetic_energy_and_motion": "Ba 98%"}, {"frequency_cm-1": 88, "symmetry": "B2", "allowed_in": "Raman and infrared", "gruneisen_parameter": 0.8, "slope_cm-1_per_GPa": 0.6, "kinetic_energy_and_motion": "Ba 53%, In 41%"}, {"frequency_cm-1": 88, "symmetry": "A2", "allowed_in": "Raman", "gruneisen_parameter": 1.9, "slope_cm-1_per_GPa": 1.7, "kinetic_energy_and_motion": "Ba 97%"}, {"frequency_cm-1": 92, "symmetry": "A2", "allowed_in": "Raman", "gruneisen_parameter": 3.3, "slope_cm-1_per_GPa": 2.9, "kinetic_energy_and_motion": "Ba 91%"}, {"frequency_cm-1": 94, "symmetry": "B2", "allowed_in": "Raman and infrared", "gruneisen_parameter": 2.8, "slope_cm-1_per_GPa": 2.5, "kinetic_energy_and_motion": "Ba 88%"}, {"frequency_cm-1": 96, "symmetry": "A1", "allowed_in": "Raman and infrared", "gruneisen_parameter": 1.4, "slope_cm-1_per_GPa": 1.3, "kinetic_energy_and_motion": "Ba 48%, In 41%"}, {"frequency_cm-1": 104, "symmetry": "B1", "allowed_in": "Raman and infrared", "gruneisen_parameter": 2.3, "slope_cm-1_per_GPa": 2.4, "kinetic_energy_and_motion": "Ba 86%"}, {"frequency_cm-1": 112, "symmetry": "B2", "allowed_in": "Raman and infrared", "gruneisen_parameter": 1.0, "slope_cm-1_per_GPa": 1.1, "kinetic_energy_and_motion": "In 48%, Ba 44%"}, {"frequency_cm-1": 117, "symmetry": "A2", "allowed_in": "Raman", "gruneisen_parameter": 0.7, "slope_cm-1_per_GPa": 0.8, "kinetic_energy_and_motion": "Ba 93%"}, {"frequency_cm-1": 124, "symmetry": "B1", "allowed_in": "Raman and infrared", "gruneisen_parameter": 1.8, "slope_cm-1_per_GPa": 2.2, "kinetic_energy_and_motion": "In 60%, Ba 37%"}, {"frequency_cm-1": 130, "symmetry": "B2", "allowed_in": "Raman and infrared", "gruneisen_parameter": 1.6, "slope_cm-1_per_GPa": 2.1, "kinetic_energy_and_motion": "In 82%"}, {"frequency_cm-1": 131, "symmetry": "A1", "allowed_in": "Raman and infrared", "gruneisen_parameter": 1.6, "slope_cm-1_per_GPa": 2.0, "kinetic_energy_and_motion": "Ba 66%, In 20%"}, {"frequency_cm-1": 134, "symmetry": "A1", "allowed_in": "Raman and infrared", "gruneisen_parameter": 1.7, "slope_cm-1_per_GPa": 2.2, "kinetic_energy_and_motion": "In 53%, Ba 27%, O 20%"}, {"frequency_cm-1": 137, "symmetry": "A2", "allowed_in": "Raman", "gruneisen_parameter": 1.8, "slope_cm-1_per_GPa": 2.4, "kinetic_energy_and_motion": "In 76%, O 24%"}, {"frequency_cm-1": 140, "symmetry": "B2", "allowed_in": "Raman and infrared", "gruneisen_parameter": 1.6, "slope_cm-1_per_GPa": 2.1, "kinetic_energy_and_motion": "O 44%, In 41%"}, {"frequency_cm-1": 147, "symmetry": "B2", "allowed_in": "Raman and infrared", "gruneisen_parameter": 1.4, "slope_cm-1_per_GPa": 2.0, "kinetic_energy_and_motion": "In 57%, Ba 36%"}, {"frequency_cm-1": 159, "symmetry": "B1", "allowed_in": "Raman and infrared", "gruneisen_parameter": 2.0, "slope_cm-1_per_GPa": 3.0, "kinetic_energy_and_motion": "In 69%, Ba 16%"}, {"frequency_cm-1": 164, "symmetry": "A1", "allowed_in": "Raman and infrared", "gruneisen_parameter": 1.4, "slope_cm-1_per_GPa": 2.2, "kinetic_energy_and_motion": "Ba 70%, In 25%"}, {"frequency_cm-1": 172, "symmetry": "B1", "allowed_in": "Raman and infrared", "gruneisen_parameter": 1.61, "slope_cm-1_per_GPa": 2.7, "kinetic_energy_and_motion": "O 99%"}, {"frequency_cm-1": 177, "symmetry": "A2", "allowed_in": "Raman", "gruneisen_parameter": 1.52, "slope_cm-1_per_GPa": 2.6, "kinetic_energy_and_motion": "O 72%, In 25%"}, {"frequency_cm-1": 178, "symmetry": "B1", "allowed_in": "Raman and infrared", "gruneisen_parameter": 2.04, "slope_cm-1_per_GPa": 3.5, "kinetic_energy_and_motion": "O 97%"}, {"frequency_cm-1": 190, "symmetry": "A1", "allowed_in": "Raman and infrared", "gruneisen_parameter": 0.75, "slope_cm-1_per_GPa": 1.4, "kinetic_energy_and_motion": "O 74%, In 23%"}, {"frequency_cm-1": 209, "symmetry": "B2", "allowed_in": "Raman and infrared", "gruneisen_parameter": 0.53, "slope_cm-1_per_GPa": 1.1, "kinetic_energy_and_motion": "O 58%, In 36%"}, {"frequency_cm-1": 218, "symmetry": "B1", "allowed_in": "Raman and infrared", "gruneisen_parameter": 1.92, "slope_cm-1_per_GPa": 4.1, "kinetic_energy_and_motion": "In 49%, O 45%"}, {"frequency_cm-1": 223, "symmetry": "A2", "allowed_in": "Raman", "gruneisen_parameter": 1.49, "slope_cm-1_per_GPa": 3.2, "kinetic_energy_and_motion": "O 90%"}, {"frequency_cm-1": 230, "symmetry": "A1", "allowed_in": "Raman and infrared", "gruneisen_parameter": 0.93, "slope_cm-1_per_GPa": 2.1, "kinetic_energy_and_motion": "O 88%"}, {"frequency_cm-1": 238, "symmetry": "A2", "allowed_in": "Raman", "gruneisen_parameter": 0.96, "slope_cm-1_per_GPa": 2.2, "kinetic_energy_and_motion": "O 98%"}, {"frequency_cm-1": 243, "symmetry": "B2", "allowed_in": "Raman and infrared", "gruneisen_parameter": 1.13, "slope_cm-1_per_GPa": 2.7, "kinetic_energy_and_motion": "O 88%"}, {"frequency_cm-1": 248, "symmetry": "A2", "allowed_in": "Raman", "gruneisen_parameter": 1.09, "slope_cm-1_per_GPa": 2.6, "kinetic_energy_and_motion": "In 68%, O 21%"}, {"frequency_cm-1": 250, "symmetry": "A1", "allowed_in": "Raman and infrared", "gruneisen_parameter": 1.46, "slope_cm-1_per_GPa": 3.6, "kinetic_energy_and_motion": "O 90%"}, {"frequency_cm-1": 253, "symmetry": "B1", "allowed_in": "Raman and infrared", "gruneisen_parameter": 1.09, "slope_cm-1_per_GPa": 2.7, "kinetic_energy_and_motion": "O 64%, In 32%"}, {"frequency_cm-1": 264, "symmetry": "B2", "allowed_in": "Raman and infrared", "gruneisen_parameter": 1.62, "slope_cm-1_per_GPa": 4.1, "kinetic_energy_and_motion": "O 94%"}, {"frequency_cm-1": 273, "symmetry": "B1", "allowed_in": "Raman and infrared", "gruneisen_parameter": 1.38, "slope_cm-1_per_GPa": 3.7, "kinetic_energy_and_motion": "O 79%, In 17%"}, {"frequency_cm-1": 274, "symmetry": "B2", "allowed_in": "Raman and infrared", "gruneisen_parameter": 0.61, "slope_cm-1_per_GPa": 1.6, "kinetic_energy_and_motion": "O 95%"}, {"frequency_cm-1": 285, "symmetry": "A1", "allowed_in": "Raman and infrared", "gruneisen_parameter": 0.64, "slope_cm-1_per_GPa": 1.8, "kinetic_energy_and_motion": "O 93%"}, {"frequency_cm-1": 305, "symmetry": "A2", "allowed_in": "Raman", "gruneisen_parameter": 1.54, "slope_cm-1_per_GPa": 4.6, "kinetic_energy_and_motion": "O 97%"}, {"frequency_cm-1": 323, "symmetry": "A1", "allowed_in": "Raman and infrared", "gruneisen_parameter": 0.89, "slope_cm-1_per_GPa": 2.8, "kinetic_energy_and_motion": "O 89%"}, {"frequency_cm-1": 352, "symmetry": "B1", "allowed_in": "Raman and infrared", "gruneisen_parameter": 4.36, "slope_cm-1_per_GPa": 14.9, "kinetic_energy_and_motion": "O 100%; stretches In–O"}, {"frequency_cm-1": 361, "symmetry": "B2", "allowed_in": "Raman and infrared", "gruneisen_parameter": 0.72, "slope_cm-1_per_GPa": 2.5, "kinetic_energy_and_motion": "O 85%, In 15%"}, {"frequency_cm-1": 382, "symmetry": "B1", "allowed_in": "Raman and infrared", "gruneisen_parameter": 1.09, "slope_cm-1_per_GPa": 4.0, "kinetic_energy_and_motion": "O 97%"}, {"frequency_cm-1": 391, "symmetry": "A2", "allowed_in": "Raman", "gruneisen_parameter": 1.09, "slope_cm-1_per_GPa": 4.2, "kinetic_energy_and_motion": "O 100%"}, {"frequency_cm-1": 509, "symmetry": "B2", "allowed_in": "Raman and infrared", "gruneisen_parameter": 1.55, "slope_cm-1_per_GPa": 7.7, "kinetic_energy_and_motion": "O 95%; stretches In–O"}, {"frequency_cm-1": 516, "symmetry": "A2", "allowed_in": "Raman", "gruneisen_parameter": 1.94, "slope_cm-1_per_GPa": 9.7, "kinetic_energy_and_motion": "O 89%; stretches In–O"}, {"frequency_cm-1": 529, "symmetry": "A1", "allowed_in": "Raman and infrared", "gruneisen_parameter": 2.46, "slope_cm-1_per_GPa": 12.6, "kinetic_energy_and_motion": "O 94%; stretches In–O"}, {"frequency_cm-1": 543, "symmetry": "A1", "allowed_in": "Raman and infrared", "gruneisen_parameter": 0.85, "slope_cm-1_per_GPa": 4.5, "kinetic_energy_and_motion": "O 94%; stretches In–O"}, {"frequency_cm-1": 544, "symmetry": "B2", "allowed_in": "Raman and infrared", "gruneisen_parameter": 2.3, "slope_cm-1_per_GPa": 12.1, "kinetic_energy_and_motion": "O 95%; stretches In–O"}, {"frequency_cm-1": 559, "symmetry": "B1", "allowed_in": "Raman and infrared", "gruneisen_parameter": 1.55, "slope_cm-1_per_GPa": 8.4, "kinetic_energy_and_motion": "O 87%; stretches In–O"}, {"frequency_cm-1": 590, "symmetry": "A1", "allowed_in": "Raman and infrared", "gruneisen_parameter": 1.31, "slope_cm-1_per_GPa": 7.5, "kinetic_energy_and_motion": "O 98%; stretches In–O"}, {"frequency_cm-1": 626, "symmetry": "B2", "allowed_in": "Raman and infrared", "gruneisen_parameter": 0.88, "slope_cm-1_per_GPa": 5.3, "kinetic_energy_and_motion": "O 99%; stretches In–O"}, {"frequency_cm-1": 643, "symmetry": "A2", "allowed_in": "Raman", "gruneisen_parameter": 1.68, "slope_cm-1_per_GPa": 10.5, "kinetic_energy_and_motion": "O 98%; stretches In–O"}], "bulk_modulus_GPa": 103, "percent_change_of_axes_for_1_percent_of_volume": {"a": 0.26, "b": 0.37, "c": 0.37}}, "ground_state": {"method": "r²SCAN", "program": "dft", "energy_above_hull_meV_per_atom": 1, "magnetic_order": "none"}, "notes_on_the_results": {"notes": ["A separate calculation of its harmonic spectrum, by frozen waves, found no imaginary mode at its own wavevectors.", "The remaining notes are on the crystal's structure and ground state.", "Learned potentials relaxed some other structures of this formula and put them higher, and DFT didn't calculate them, so one may still be lower."]}, "run_times": {"this_property": ["r²SCAN relaxation in a fixed cell, 6 runs (18 atoms, 144 k-points): from 18 s (2 steps) to 37 s (5 steps) on 16 vCPUs (AMD EPYC), summing to 2.8 min.", "r²SCAN DFPT Γ-point phonons with their ground state, 3 runs (18 atoms, 72 k-points): 58 to 79 s each on 16 vCPUs (AMD EPYC), summing to 3.6 min.", "Together these used 1.7 vCPU-hours."]}}